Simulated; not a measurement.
{"formula": "Na2Be4(B2O5)(BO3)2", "space_group": "P1", "property": "relaxed structure and ground state", "method": {"name": "rev-vdW-DF2", "program": "VASP 6.6.1", "in_general": "The crystal is relaxed with density functional theory in VASP, a plane-wave PAW code, using rev-vdW-DF2, a nonlocal van der Waals functional, with spin. DFT starts from a learned potential's guess (PET-MAD or PET-OMat) where that lies near the starting structure, and from the starting structure too where the guess goes far. A few collinear magnetic orders are tried wherever a moment survives, and the relaxation keeps the starting symmetry unless such an order lowers it. All this is at 0 K, for perfectly ordered crystals, without zero-point energy, spin–orbit coupling or a Hubbard U. VASP gives the energies, forces and stresses, and our own optimiser moves the atoms and the cell, with the stress corrected for the finite cutoff."}, "structure": {"cell": {"a": 8.889, "b": 12.756, "c": 15.314, "alpha": 89.98, "beta": 89.99, "gamma": 69.5}, "sites": [["Na", "1a", 0, 0, 0], ["Na", "1a", 0.0087, 0.5013, 0.6628], ["Na", "1a", 0.0213, 0.4375, 0.2028], ["Na", "1a", 0.027, 0.9558, 0.5315], ["Na", "1a", 0.1123, 0.5462, 0.9], ["Na", "1a", 0.1211, 0.9869, 0.7613], ["Na", "1a", 0.1259, 0.4705, 0.4353], ["Na", "1a", 0.1804, 0.9137, 0.2965], ["Na", "1a", 0.4737, 0.0334, 0.7952], ["Na", "1a", 0.5243, 0.4879, 0.9359], ["Na", "1a", 0.5249, 0.9691, 0.2605], ["Na", "1a", 0.5266, 0.4188, 0.4018], ["Na", "1a", 0.6214, 0.0032, 0.0369], ["Na", "1a", 0.6266, 0.5147, 0.6989], ["Na", "1a", 0.6441, 0.9664, 0.5085], ["Na", "1a", 0.6515, 0.4446, 0.1599], ["Be", "1a", 0.0322, 0.7974, 0.8854], ["Be", "1a", 0.0342, 0.2675, 0.0593], ["Be", "1a", 0.0431, 0.2759, 0.5498], ["Be", "1a", 0.0616, 0.7428, 0.3913], ["Be", "1a", 0.0963, 0.1913, 0.8877], ["Be", "1a", 0.1009, 0.6912, 0.0536], ["Be", "1a", 0.1057, 0.1537, 0.3952], ["Be", "1a", 0.1106, 0.6617, 0.5603], ["Be", "1a", 0.287, 0.302, 0.8042], ["Be", "1a", 0.2993, 0.7804, 0.6351], ["Be", "1a", 0.3074, 0.2572, 0.3072], ["Be", "1a", 0.3122, 0.7743, 0.1443], ["Be", "1a", 0.3308, 0.1846, 0.6437], ["Be", "1a", 0.3324, 0.7035, 0.8073], ["Be", "1a", 0.3328, 0.1813, 0.1353], ["Be", "1a", 0.3576, 0.6539, 0.3007], ["Be", "1a", 0.5318, 0.2844, 0.0607], ["Be", "1a", 0.5379, 0.7935, 0.8958], ["Be", "1a", 0.5449, 0.2565, 0.5537], ["Be", "1a", 0.549, 0.7583, 0.388], ["Be", "1a", 0.5882, 0.1952, 0.8936], ["Be", "1a", 0.6044, 0.6732, 0.0503], ["Be", "1a", 0.609, 0.6809, 0.5593], ["Be", "1a", 0.6168, 0.1496, 0.3861], ["Be", "1a", 0.7895, 0.2965, 0.8096], ["Be", "1a", 0.805, 0.7663, 0.146], ["Be", "1a", 0.8058, 0.7889, 0.6365], ["Be", "1a", 0.8141, 0.2559, 0.3046], ["Be", "1a", 0.8267, 0.7007, 0.8037], ["Be", "1a", 0.8332, 0.1691, 0.1369], ["Be", "1a", 0.8347, 0.1925, 0.6458], ["Be", "1a", 0.8532, 0.6576, 0.311], ["B", "1a", 0.0598, 0.2427, 0.7223], ["B", "1a", 0.0704, 0.7284, 0.7231], ["B", "1a", 0.0773, 0.1978, 0.2238], ["B", "1a", 0.0812, 0.7118, 0.2229], ["B", "1a", 0.3008, 0.2512, 0.9728], ["B", "1a", 0.3035, 0.4865, 0.0904], ["B", "1a", 0.3097, 0.7504, 0.9746], ["B", "1a", 0.3148, 0.9899, 0.9373], ["B", "1a", 0.3171, 0.4618, 0.2582], ["B", "1a", 0.3196, 0.9756, 0.1068], ["B", "1a", 0.3294, 0.9811, 0.606], ["B", "1a", 0.3297, 0.2063, 0.4728], ["B", "1a", 0.3328, 0.7085, 0.4733], ["B", "1a", 0.3388, 0.9602, 0.437], ["B", "1a", 0.3433, 0.4925, 0.7616], ["B", "1a", 0.3492, 0.4616, 0.5912], ["B", "1a", 0.5625, 0.7507, 0.7229], ["B", "1a", 0.5644, 0.2343, 0.7247], ["B", "1a", 0.5726, 0.2098, 0.2223], ["B", "1a", 0.5882, 0.6963, 0.2216], ["B", "1a", 0.7979, -0.0032, 0.8485], ["B", "1a", 0.8073, 0.2406, 0.9739], ["B", "1a", 0.8146, 0.7434, 0.9738], ["B", "1a", 0.8158, 0.4755, 0.516], ["B", "1a", 0.8177, 0.2223, 0.4729], ["B", "1a", 0.8185, 0.9903, 0.6806], ["B", "1a", 0.8199, 0.4585, 0.3503], ["B", "1a", 0.8243, 0.7235, 0.4723], ["B", "1a", 0.8333, 0.9663, 0.1809], ["B", "1a", 0.8382, 0.4929, 0.8464], ["B", "1a", 0.842, 0.4736, 0.0147], ["B", "1a", 0.8657, 0.9508, 0.3499], ["O", "1a", 0.0026, 0.7156, 0.1452], ["O", "1a", 0.0101, 0.1802, 0.3009], ["O", "1a", 0.0138, 0.6938, 0.3002], ["O", "1a", 0.1852, 0.0226, 0.4146], ["O", "1a", 0.2008, 0.5311, 0.5661], ["O", "1a", 0.2059, 0.258, 0.7216], ["O", "1a", 0.2065, 0.5627, 0.034], ["O", "1a", 0.2116, 0.7499, 0.7219], ["O", "1a", 0.2125, 0.0624, 0.8796], ["O", "1a", 0.2154, 0.225, 0.2229], ["O", "1a", 0.2172, 0.2666, 0.8954], ["O", "1a", 0.2267, 0.243, 0.0501], ["O", "1a", 0.2275, 0.728, 0.2256], ["O", "1a", 0.2282, 0.7613, 0.896], ["O", "1a", 0.2286, 0.7596, 0.0523], ["O", "1a", 0.2423, 0.7269, 0.5491], ["O", "1a", 0.243, 0.2272, 0.5493], ["O", "1a", 0.245, 0.4779, 0.1752], ["O", "1a", 0.247, 0.2126, 0.3953], ["O", "1a", 0.2479, 0.9128, 0.63], ["O", "1a", 0.2564, 0.4326, 0.7951], ["O", "1a", 0.2575, 0.98, 0.0214], ["O", "1a", 0.261, 0.6962, 0.3959], ["O", "1a", 0.2871, 0.3874, 0.3142], ["O", "1a", 0.3024, 0.8999, 0.1646], ["O", "1a", 0.3548, 0.056, 0.6619], ["O", "1a", 0.3822, 0.5697, 0.8106], ["O", "1a", 0.3946, 0.0488, 0.1292], ["O", "1a", 0.395, 0.971, 0.5211], ["O", "1a", 0.4051, 0.4716, 0.6762], ["O", "1a", 0.4092, 0.5229, 0.2828], ["O", "1a", 0.443, 0.8897, 0.379], ["O", "1a", 0.4467, 0.3849, 0.5355], ["O", "1a", 0.4547, 0.4168, 0.0676], ["O", "1a", 0.4617, 0.2385, 0.9745], ["O", "1a", 0.4671, 0.925, 0.9138], ["O", "1a", 0.4731, 0.7271, 0.9719], ["O", "1a", 0.4815, 0.7541, 0.8004], ["O", "1a", 0.486, 0.2287, 0.8022], ["O", "1a", 0.4887, 0.7058, 0.4744], ["O", "1a", 0.4892, 0.2209, 0.1455], ["O", "1a", 0.4947, 0.1826, 0.4734], ["O", "1a", 0.4982, 0.2139, 0.6478], ["O", "1a", 0.4982, 0.7241, 0.6474], ["O", "1a", 0.5055, 0.1865, 0.2977], ["O", "1a", 0.5087, 0.6956, 0.1445], ["O", "1a", 0.5134, 0.6942, 0.3002], ["O", "1a", 0.6903, 0.5425, 0.035], ["O", "1a", 0.6927, 0.0644, 0.9072], ["O", "1a", 0.7049, 0.2575, 0.7243], ["O", "1a", 0.708, 0.7667, 0.722], ["O", "1a", 0.7202, 0.2227, 0.2227], ["O", "1a", 0.7183, 0.2609, 0.8984], ["O", "1a", 0.7218, 0.0196, 0.3822], ["O", "1a", 0.7249, 0.5538, 0.5731], ["O", "1a", 0.7309, 0.243, 0.0525], ["O", "1a", 0.7332, 0.7538, 0.5475], ["O", "1a", 0.735, 0.2271, 0.3948], ["O", "1a", 0.7349, 0.7487, 0.8959], ["O", "1a", 0.7397, 0.2244, 0.5506], ["O", "1a", 0.7384, 0.7387, 0.051], ["O", "1a", 0.7421, 0.6988, 0.2219], ["O", "1a", 0.7428, -0.0015, 0.7624], ["O", "1a", 0.7456, 0.7282, 0.3943], ["O", "1a", 0.746, 0.899, 0.1634], ["O", "1a", 0.7514, 0.4635, 0.4338], ["O", "1a", 0.7554, 0.4274, 0.8185], ["O", "1a", 0.7969, 0.3852, 0.2911], ["O", "1a", 0.8094, 0.9121, 0.6226], ["O", "1a", 0.8465, 0.0419, 0.1207], ["O", "1a", 0.865, 0.5692, 0.7915], ["O", "1a", 0.8995, 0.0603, 0.6604], ["O", "1a", 0.9046, 0.4817, 0.9312], ["O", "1a", 0.9055, 0.5258, 0.3294], ["O", "1a", 0.9086, 0.9596, 0.2622], ["O", "1a", 0.9306, 0.3965, 0.0735], ["O", "1a", 0.9504, 0.929, 0.871], ["O", "1a", 0.9692, 0.4082, 0.5364], ["O", "1a", 0.9702, 0.744, 0.9726], ["O", "1a", 0.9717, 0.2159, 0.9726], ["O", "1a", 0.9762, 0.2126, 0.4727], ["O", "1a", 0.9792, 0.8756, 0.4007], ["O", "1a", 0.9831, 0.241, 0.6448], ["O", "1a", 0.9876, 0.2293, 0.7995], ["O", "1a", 0.9903, 0.6885, 0.4739], ["O", "1a", 0.9953, 0.7281, 0.8018], ["O", "1a", 1.0004, 0.7067, 0.6481], ["O", "1a", 1.0024, 0.1956, 0.1452]], "relaxed_in": "rev-vdW-DF2", "starting_structure": "a measured one from the Crystallography Open Database", "before_relaxation": {"space_group": "P1", "cell": {"a": 8.844, "b": 12.735, "c": 15.25, "alpha": 89.93, "beta": 89.99, "gamma": 69.72}, "sites": [["Na", "1a", 0, 0, 0], ["Na", "1a", 0.0025, 0.5098, 0.6592], ["Na", "1a", 0.0174, 0.4469, 0.1992], ["Na", "1a", 0.0224, 0.9625, 0.5289], ["Na", "1a", 0.1113, 0.5504, 0.8976], ["Na", "1a", 0.1203, 0.9934, 0.7582], ["Na", "1a", 0.124, 0.4772, 0.4324], ["Na", "1a", 0.1764, 0.9208, 0.2933], ["Na", "1a", 0.472, 0.0388, 0.7917], ["Na", "1a", 0.5167, 0.4963, 0.934], ["Na", "1a", 0.5195, 0.9737, 0.256], ["Na", "1a", 0.5231, 0.4264, 0.3996], ["Na", "1a", 0.6191, 0.0129, 0.0351], ["Na", "1a", 0.6266, 0.5157, 0.694], ["Na", "1a", 0.6404, 0.9753, 0.5073], ["Na", "1a", 0.6527, 0.4481, 0.1559], ["Be", "1a", 0.0294, 0.8028, 0.8827], ["Be", "1a", 0.0321, 0.2748, 0.0568], ["Be", "1a", 0.0405, 0.2827, 0.5473], ["Be", "1a", 0.0571, 0.751, 0.3886], ["Be", "1a", 0.0942, 0.1981, 0.8851], ["Be", "1a", 0.1, 0.6957, 0.051], ["Be", "1a", 0.1042, 0.1602, 0.3929], ["Be", "1a", 0.1083, 0.6684, 0.5578], ["Be", "1a", 0.2859, 0.3081, 0.802], ["Be", "1a", 0.2971, 0.7875, 0.6321], ["Be", "1a", 0.3056, 0.2641, 0.3047], ["Be", "1a", 0.3092, 0.7814, 0.1414], ["Be", "1a", 0.3294, 0.1906, 0.6412], ["Be", "1a", 0.3289, 0.7095, 0.8042], ["Be", "1a", 0.3299, 0.1873, 0.1324], ["Be", "1a", 0.3536, 0.662, 0.2982], ["Be", "1a", 0.5298, 0.2902, 0.0581], ["Be", "1a", 0.5354, 0.7984, 0.8928], ["Be", "1a", 0.5425, 0.2648, 0.5514], ["Be", "1a", 0.5459, 0.7662, 0.3854], ["Be", "1a", 0.5873, 0.201, 0.8906], ["Be", "1a", 0.6022, 0.6788, 0.0479], ["Be", "1a", 0.6065, 0.6871, 0.557], ["Be", "1a", 0.6148, 0.1574, 0.3841], ["Be", "1a", 0.7879, 0.3041, 0.8077], ["Be", "1a", 0.8017, 0.7743, 0.1429], ["Be", "1a", 0.8032, 0.7953, 0.6339], ["Be", "1a", 0.8116, 0.2641, 0.302], ["Be", "1a", 0.8241, 0.706, 0.8007], ["Be", "1a", 0.8313, 0.1758, 0.1346], ["Be", "1a", 0.8325, 0.1986, 0.643], ["Be", "1a", 0.8495, 0.6652, 0.3087], ["B", "1a", 0.0581, 0.2491, 0.7201], ["B", "1a", 0.0668, 0.736, 0.7201], ["B", "1a", 0.0751, 0.2052, 0.2217], ["B", "1a", 0.0776, 0.719, 0.2201], ["B", "1a", 0.2983, 0.2576, 0.9704], ["B", "1a", 0.3018, 0.4925, 0.0885], ["B", "1a", 0.3069, 0.7564, 0.9718], ["B", "1a", 0.3118, 0.9954, 0.9335], ["B", "1a", 0.3141, 0.4692, 0.2566], ["B", "1a", 0.3169, 0.982, 0.1032], ["B", "1a", 0.3259, 0.9886, 0.6025], ["B", "1a", 0.3265, 0.2142, 0.4708], ["B", "1a", 0.3291, 0.7163, 0.4704], ["B", "1a", 0.3363, 0.9676, 0.4331], ["B", "1a", 0.3386, 0.4991, 0.7599], ["B", "1a", 0.3451, 0.4696, 0.5889], ["B", "1a", 0.56, 0.7553, 0.7199], ["B", "1a", 0.5625, 0.241, 0.722], ["B", "1a", 0.5708, 0.2164, 0.22], ["B", "1a", 0.585, 0.7037, 0.2192], ["B", "1a", 0.7959, 0.003, 0.8471], ["B", "1a", 0.8056, 0.2468, 0.9714], ["B", "1a", 0.8122, 0.749, 0.9709], ["B", "1a", 0.8126, 0.482, 0.5125], ["B", "1a", 0.8151, 0.2298, 0.4704], ["B", "1a", 0.8161, 0.9964, 0.678], ["B", "1a", 0.8167, 0.4661, 0.3471], ["B", "1a", 0.8209, 0.7303, 0.4698], ["B", "1a", 0.83, 0.973, 0.179], ["B", "1a", 0.8353, 0.499, 0.8435], ["B", "1a", 0.8389, 0.4804, 0.0116], ["B", "1a", 0.8614, 0.9582, 0.3486], ["O", "1a", 0, 0.7215, 0.1423], ["O", "1a", 0.0072, 0.1879, 0.2985], ["O", "1a", 0.0105, 0.701, 0.2976], ["O", "1a", 0.1843, 0.0297, 0.4107], ["O", "1a", 0.1979, 0.5389, 0.5634], ["O", "1a", 0.2043, 0.2634, 0.7195], ["O", "1a", 0.2068, 0.5687, 0.0318], ["O", "1a", 0.2081, 0.7584, 0.719], ["O", "1a", 0.2094, 0.0693, 0.8768], ["O", "1a", 0.2144, 0.2308, 0.2205], ["O", "1a", 0.2153, 0.273, 0.893], ["O", "1a", 0.2244, 0.2505, 0.0481], ["O", "1a", 0.2242, 0.735, 0.2226], ["O", "1a", 0.2254, 0.768, 0.8933], ["O", "1a", 0.2256, 0.7662, 0.0497], ["O", "1a", 0.2391, 0.735, 0.5465], ["O", "1a", 0.2398, 0.2351, 0.5467], ["O", "1a", 0.2416, 0.4859, 0.1728], ["O", "1a", 0.2447, 0.2201, 0.3927], ["O", "1a", 0.2468, 0.9201, 0.6258], ["O", "1a", 0.2545, 0.4376, 0.7924], ["O", "1a", 0.2555, 0.9848, 0.0178], ["O", "1a", 0.2571, 0.7049, 0.3931], ["O", "1a", 0.285, 0.3937, 0.311], ["O", "1a", 0.2996, 0.9064, 0.1613], ["O", "1a", 0.3532, 0.0625, 0.658], ["O", "1a", 0.3751, 0.5769, 0.8082], ["O", "1a", 0.3909, 0.0552, 0.1254], ["O", "1a", 0.3922, 0.9803, 0.5174], ["O", "1a", 0.4007, 0.4792, 0.6742], ["O", "1a", 0.4037, 0.5311, 0.2819], ["O", "1a", 0.4402, 0.8964, 0.3763], ["O", "1a", 0.4438, 0.3934, 0.5339], ["O", "1a", 0.452, 0.4222, 0.0659], ["O", "1a", 0.46, 0.2443, 0.972], ["O", "1a", 0.4625, 0.9301, 0.9092], ["O", "1a", 0.4704, 0.7326, 0.9692], ["O", "1a", 0.4804, 0.7574, 0.7976], ["O", "1a", 0.4844, 0.235, 0.7996], ["O", "1a", 0.4855, 0.713, 0.4713], ["O", "1a", 0.4882, 0.2256, 0.1429], ["O", "1a", 0.4914, 0.1917, 0.4707], ["O", "1a", 0.4961, 0.2211, 0.645], ["O", "1a", 0.4957, 0.7302, 0.6441], ["O", "1a", 0.5042, 0.1928, 0.2956], ["O", "1a", 0.5056, 0.7025, 0.1416], ["O", "1a", 0.51, 0.7018, 0.2974], ["O", "1a", 0.6881, 0.5491, 0.0326], ["O", "1a", 0.69, 0.071, 0.9044], ["O", "1a", 0.7025, 0.2645, 0.7218], ["O", "1a", 0.7059, 0.7716, 0.7191], ["O", "1a", 0.7174, 0.2304, 0.22], ["O", "1a", 0.7169, 0.267, 0.8955], ["O", "1a", 0.72, 0.0286, 0.382], ["O", "1a", 0.722, 0.5607, 0.5693], ["O", "1a", 0.7288, 0.2491, 0.05], ["O", "1a", 0.7309, 0.7604, 0.5451], ["O", "1a", 0.7321, 0.2351, 0.3921], ["O", "1a", 0.7324, 0.755, 0.8931], ["O", "1a", 0.7364, 0.2334, 0.5482], ["O", "1a", 0.7355, 0.7455, 0.0484], ["O", "1a", 0.7384, 0.7074, 0.2192], ["O", "1a", 0.7413, 0.0055, 0.7604], ["O", "1a", 0.7425, 0.7351, 0.3914], ["O", "1a", 0.745, 0.9058, 0.1601], ["O", "1a", 0.7489, 0.4701, 0.4306], ["O", "1a", 0.753, 0.4337, 0.8154], ["O", "1a", 0.7941, 0.3926, 0.2882], ["O", "1a", 0.806, 0.9188, 0.6212], ["O", "1a", 0.8453, 0.0487, 0.1197], ["O", "1a", 0.8631, 0.5754, 0.7892], ["O", "1a", 0.8957, 0.0671, 0.6572], ["O", "1a", 0.9011, 0.4884, 0.9285], ["O", "1a", 0.9014, 0.5335, 0.3259], ["O", "1a", 0.903, 0.9671, 0.2608], ["O", "1a", 0.9279, 0.4038, 0.0701], ["O", "1a", 0.9465, 0.9344, 0.8699], ["O", "1a", 0.9655, 0.4145, 0.534], ["O", "1a", 0.9684, 0.7486, 0.9699], ["O", "1a", 0.9691, 0.2234, 0.9701], ["O", "1a", 0.9747, 0.2181, 0.4702], ["O", "1a", 0.9746, 0.883, 0.3982], ["O", "1a", 0.9812, 0.247, 0.6426], ["O", "1a", 0.9853, 0.236, 0.7972], ["O", "1a", 0.9874, 0.6957, 0.471], ["O", "1a", 0.9923, 0.7348, 0.799], ["O", "1a", 0.9978, 0.714, 0.645], ["O", "1a", 0.9995, 0.2037, 0.1427]]}}, "values": {"volume_Å3_per_atom": 9.68, "density_g_per_cm3": 2.46, "formation_energy_eV_per_atom": -2.635, "band_gap_eV": 4.9, "least_direct_gap_eV": 4.9, "magnetic_order": "none"}, "measured": ["The calculation began from the structure of COD 4121298 (Journal of the American Chemical Society, 2013, doi:10.1021/ja410543w)."], "notes_on_the_results": {"notes": ["Relaxed Na₂Be₄(B₂O₅)(BO₃)₂: space group P1, 168 atoms in the primitive cell, 9.68 Å³ per atom, 2.46 g/cm³", "Neighbours: Na1 has 7 O (3 at 2.24 to 2.28 and 4 at 2.71 to 3.13 Å) and 2 Be at 3.00 and 3.05 Å [2 more O at 3.28 to 3.35 Å]. Na2 has 7 O at 2.34 to 3.12 Å and 1 Be at 2.96 Å [2 more O at 3.42 Å]. Na3 has 6 O (3 at 2.26 to 2.30 and 3 at 2.67 to 2.80 Å) [1 more O at 3.27 Å]. Na4 and Na13 have 6 O at 2.30 to 2.99 Å [more O from 3.09 Å]. Na5 has 7 O (3 at 2.24 to 2.32 and 4 at 2.64 to 2.87 Å) [1 more O at 3.25 Å]. Na6 has 7 O (4 at 2.33 to 2.54 and 3 at 2.91 to 2.96 Å) [2 more O at 3.31 to 3.39 Å]. Na7 has 7 O (5 at 2.33 to 2.68 and 2 at 3.08 to 3.14 Å) and 1 Be at 3.07 Å [3 more O at 3.36 to 3.39 Å]. Na8 has 6 O at 2.27 to 2.58 Å [1 more O at 3.02 Å]. Na9 has 6 O at 2.27 to 2.73 Å [2 more O at 3.22 to 3.28 Å]. Na10 has 7 O at 2.33 to 3.04 Å [1 more O at 3.35 Å]. Na11 has 6 O (3 at 2.32 to 2.38 and 3 at 2.78 to 2.84 Å) [2 more O at 3.36 to 3.37 Å]. Na12 has 5 O at 2.26 to 2.66 Å [1 more O at 2.85 Å]. Na14 has 7 O (3 at 2.24 to 2.25 and 4 at 2.63 to 3.13 Å) and 2 Be at 2.97 and 3.15 Å [1 more O at 3.26 Å]. Na15 has 5 O (3 at 2.20 to 2.24 and 2 at 2.61 to 2.66 Å) [1 more O at 3.05 Å]. Na16 has 8 O (3 at 2.37 and 5 at 2.69 to 3.01 Å) and 1 Be at 3.02 Å [2 more O at 3.50 to 3.60 Å]. Be1 to Be32 have 4 O at 1.58 to 1.70 Å [BeO₄ tetrahedron, angles 104 to 118°]. B1 to B32 have 3 O at 1.36 to 1.42 Å. O1 to O3, O11, O12, O14, O17, O23, O38, O40, O41, O43, O47, O51, O59 to O62, O64, O81, O83 and O88 have 1 B at 1.37 to 1.39 Å and 2 Be at 1.62 to 1.68 Å. O4, O21, O25, O31, O36, O54, O55, O67 to O69 and O76 have 1 B at 1.36 to 1.37 Å, 1 Be at 1.59 to 1.62 Å and 2 Na (1 at 2.23 to 2.37 and 1 at 2.60 to 2.89 Å). O5, O9, O20, O28, O32, O34, O48, O65, O72, O74, O77, O78 and O82 have 1 B at 1.36 to 1.37 Å, 1 Be at 1.58 to 1.61 Å and 2 Na at 2.28 to 2.58 Å. O6, O8, O15, O16, O19, O35, O37, O46, O50, O52, O53, O56 and O84 have 1 B at 1.37 to 1.38 Å, 2 Be at 1.63 to 1.68 Å and 1 Na at 2.85 to 3.14 Å. O7, O26 and O33 have 1 B at 1.36 Å, 1 Be at 1.59 to 1.61 Å and 2 Na (1 at 2.25 to 2.27 and 1 at 2.95 to 3.08 Å). O10, O13, O39, O42, O44, O45, O57, O58, O79, O80 and O85 to O87 have 1 B at 1.38 to 1.39 Å, 2 Be at 1.64 to 1.70 Å and 1 Na at 2.50 to 2.78 Å. O18, O22, O29, O30, O63, O66, O73 and O75 have 2 B at 1.40 to 1.42 Å (129 to 138° apart) and 1 Na at 2.20 to 2.34 Å. O24, O27, O49 and O71 have 1 B at 1.36 to 1.38 Å, 1 Be at 1.60 to 1.61 Å and 3 Na (1 at 2.30 to 2.36 and 2 at 2.66 to 2.93 Å). O70 has 1 B at 1.37 Å, 1 Be at 1.60 Å and 2 Na at 2.25 and 2.57 Å. The shortest Be–Be distance is 2.74 Å, Na–B 2.75 Å, Na–Be 2.92 Å and Na–Na 3.32 Å.", "DFT ends in this structure both from the starting structure and from a learned potential's guess.", "Formation energy: −2.635 eV per atom, from bcc Na (space group Im-3m), hcp Be (space group P6_3/mmc), α-rhombohedral B (space group R-3m) and O₂ molecules.", "Magnetism: no moments survive from a start with parallel spins.", "Band gap (rev-vdW-DF2): 4.90 eV, direct, at Γ."]}, "run_times": {"this_calculation": ["The learned potential PET-MAD, first guess at the structure, which DFT may not use (168 atoms): 5.6 min on 4 vCPUs (AMD EPYC).", "VASP, rev-vdW-DF2 single point, 3 runs (168 atoms): from 63 min (4 k-points, spin-polarised, light settings) to 1.9 h (12 k-points) on 32 vCPUs, summing to 4.4 h.", "The learned potential PET-OMat, finite-difference Hessian to precondition DFT's relaxation, 2 runs (168 atoms): 4.9 min each on 4 vCPUs (Intel Xeon).", "VASP, rev-vdW-DF2 relaxation, 2 runs (168 atoms, 4 k-points): 92 min (5 steps) and 6.5 h (7 steps) on 32 vCPUs.", "VASP, rev-vdW-DF2 single point with band energies (168 atoms, 8 k-points, bands at 59 k-points): 4.5 h on 32 vCPUs (AMD EPYC).", "Together these used 547 vCPU-hours."]}}